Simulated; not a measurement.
{"formula": "Tl3AsS4", "space_group": "Pnma", "property": "refractive index and optical absorption", "method": {"name": "r²SCAN+rVV10 by independent particles, moved to HSE06's gap, without excitons, local fields, phonons or spin–orbit coupling", "program": "dft", "known_error": "In our tests on 54 crystals with direct gaps over 1.2 eV, it missed the refractive index measured below the gap by 3% on average, while Abbe numbers were about a quarter too high, and absorption near the edge was often only half the measured."}, "notes": ["If p, d or f levels of Tl form a band edge, spin–orbit coupling mixes them, which can brighten a weak or forbidden transition, though not one that parity forbids, and can shrink the spread between polarisations.", "The onsets share the error of HSE06's gap. In our tests on 150 semiconductors to which it gave 1 to 4 eV, HSE06 missed the measured gap by 0.3 eV on average, and was up to about 1 eV too narrow in ionic ones.", "Coordinates of k are in the reciprocal axes of the conventional cell.", "The remaining notes are on the crystal's structure and ground state.", "The gap in r²SCAN+rVV10 is typically 20 to 30% too narrow, by our tests."], "caution": "Some of these results are doubtful; see the notes after them.", "values": {"refractive_index_at_long_wavelengths": 2.66, "electronic_permittivity": 7.09, "refractive_index_at_589_nm": 2.93, "refractive_index_at_589_nm_by_polarisation": {"along a": 2.96, "along b": 2.89, "along c": 2.94}, "birefringence_at_long_wavelengths": 0.054, "birefringence_at_589_nm": 0.068, "abbe_number": null, "onset_of_direct_absorption_at_1_per_μm_eV": 2.57, "onset_above_band_gap_eV": 0.4, "onset_of_direct_absorption_at_10_per_μm_eV": 2.96, "direct_absorption_at_589_nm_per_μm": 0, "efficiency_of_an_ideal_solar_cell_0.5_μm_thick_by_direct_absorption_percent": 12.0}, "measured": ["Measured: refractive index 2.63 (single crystal, at 1150 nm, light polarisation listed as parallel, [001] acoustic wave).", "Measured: refractive index 2.825 (at 633 nm).", "Measured: refractive index 2.83 (at 633 nm, along c).", "Measured: refractive index 2.825 (at 633 nm, along c).", "Measured: refractive index 2.626 (single crystal, at 1153 nm, along c)."], "structure": {"cell": {"a": 8.889, "b": 10.781, "c": 9.083}, "sites": [["Tl", "4c", 0.1121, 0.25, 0.1098], ["Tl", "8d", 0.0633, 0.5485, 0.3045], ["As", "4c", 0.2187, 0.25, 0.5271], ["S", "4c", 0.1936, 0.25, 0.7674], ["S", "4c", 0.494, 0.25, 0.0674], ["S", "8d", 0.1565, 0.5854, 0.9644]], "relaxed_in": "r²SCAN+rVV10", "starting_structure": "a measured one from the Crystallography Open Database"}, "ground_state": {"method": "r²SCAN+rVV10", "program": "dft", "energy_above_hull_meV_per_atom": 0, "magnetic_order": "none"}, "notes_on_the_results": {"notes": ["Every transition is moved up by 0.49 eV, which makes the least direct gap 2.22 eV, as in HSE06. The band gap in HSE06 is 2.18 eV, and without phonons nothing is absorbed between the two.", "The transition across r²SCAN+rVV10's least direct gap, at a point near k = (0, 0, 0.22), is forbidden or nearly so: its Kane energy 2|p|²/m is under 0.01 eV. The first transition at that point whose mean Kane energy is 1 eV or more lies 1.11 eV higher.", "Direct absorption that is under 1 per μm, but can still matter in a thick piece, begins at the least direct gap of 2.22 eV.", "Some polarisation reaches 1 per μm at 2.29 eV, and at 2.69 eV all of them do, a spread of 0.40 eV. By axis, it is first reached at 2.63 eV along a, 2.29 eV along b and 2.69 eV along c. In between, the strongest absorption falls back to 1.8 per μm, at 2.54 eV.", "Up to 9 eV, the mean ε₂, smoothed by 0.1 eV, has a peak of 10 at 4.5 eV.", "The mean index rises by 0.3029 from 656 to 486 nm, for an Abbe number of 6.4, which doesn't count, since the crystal absorbs at or near those wavelengths.", "Sunlight (AM1.5G) offers 11.0 mA/cm² above the band gap of 2.18 eV, of which a film 500 nm thick on a mirror, with no reflection at its front, absorbs 7.0. With only the radiative loss of a perfect absorber with that gap, a film's efficiency would be 12.0%.", "Spin–orbit coupling, which is left out, narrows the least direct gap by 0.10 eV, and may move the onsets by as much."]}, "run_times": {"this_property": ["HSE06 single point with band energies (32 atoms, 12 k-points, bands at 8 k-points): 61 s on 32 vCPUs (AMD EPYC).", "r²SCAN+rVV10 single point with independent-particle optics, 2 runs (32 atoms, 24 k-points): 27 s (1 k-point for the optics, 57 empty bands) and 22 min (155 empty bands, k·p interpolation between the k-points) on 16 vCPUs (Intel Xeon).", "Together these used 6.6 vCPU-hours."]}}